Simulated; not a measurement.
{"formula": "Mg3NiRh2Zn3", "space_group": "P-62m", "property": "relaxed structure and formation energy", "method": {"name": "r²SCAN", "program": "dft", "known_error": "On alloys and other crystals with few anions or none in our tests, it missed measured formation enthalpies by 0.05 eV per atom and volumes by 1.5% on average. Its competing phases and elements may have used any of our builds. Put on one zero, their energies agreed within 0.13 meV per atom in nine of ten, but about one magnetic run in fifty ended in another state."}, "notes": ["A learned potential took the relaxation's first steps, and DFT finished it. No distortion of lower symmetry was looked for, except any that an order of spins or orbitals brings, so the crystal may be unstable against one.", "The hull is built from a list of measured and predicted phases of these elements, in the same method. Most of those were relaxed by a learned potential and then loosely by DFT, which in a few left the potential's cell as it was.", "In our tests the cohesive energies of 22 transition metals missed by 0.4 eV per atom on average, and a compound carries its elements' errors in proportion.", "The states at the Fermi level are averaged over about 0.1 eV.", "The formation energy is relative to hcp Mg, ferromagnetic fcc Ni, fcc Rh and hcp Zn.", "Our list of phases has no other structure of this formula, so none was compared."], "structure": {"cell": {"a": 7.2, "c": 2.968}, "sites": [["Mg", "3f", 0.3828, 0, 0], ["Ni", "1a", 0, 0, 0], ["Rh", "2d", "1/3", "2/3", 0.5], ["Zn", "3g", 0.7194, 0, 0.5]], "relaxed_in": "r²SCAN", "before_relaxation": {"source": "a calculated one from the Alexandria database", "space_group": "P-62m", "cell": {"a": 7.26, "c": 3.035}, "sites": [["Mg", "3f", 0.3843, 0, 0], ["Ni", "1a", 0, 0, 0], ["Rh", "2d", "1/3", "2/3", 0.5], ["Zn", "3g", 0.7212, 0, 0.5]]}}, "values": {"formation_energy_eV_per_atom": -0.303, "energy_above_hull_meV_per_atom": 92, "cohesive_energy_eV_per_atom": 3.09, "band_gap_eV": 0.0, "states_at_fermi_level_per_eV_per_atom": 0.35, "unenhanced_sommerfeld_coefficient_mJ_per_K2_per_mol_of_atoms": 0.82, "density_g_per_cm3": 6.65, "volume_Å3_per_atom": 14.8, "magnetic_order": "none", "dimensions_of_bonding": 3, "is_polar": false, "nearest_neighbours_Å": {"Ni–Zn": 2.51, "Rh–Zn": 2.61, "Mg–Rh": 2.69}, "neighbours": {"Mg": "4 Rh at 2.69 Å, 1 Ni at 2.76 Å, 6 Zn (2 at 2.84 and 4 at 2.88 Å) and 2 Mg at 2.97 Å", "Ni": "6 Zn at 2.51 Å, 3 Mg at 2.76 Å and 2 Ni at 2.97 Å", "Rh": "3 Zn at 2.61 Å, 6 Mg at 2.69 Å and 2 Rh at 2.97 Å", "Zn": "2 Ni at 2.51 Å, 2 Rh at 2.61 Å, 6 Mg (2 at 2.84 and 4 at 2.88 Å) and 2 Zn at 2.97 Å [anticuboctahedron]"}, "lowest_mixture_of_other_formulas": [{"formula": "Mg2RhZn3", "space_group": "R-3m", "share_of_atoms": 0.333, "formation_energy_eV_per_atom": -0.399, "structure_is_from": "Alexandria"}, {"formula": "Mg6Rh5Zn", "space_group": "Immm", "share_of_atoms": 0.333, "formation_energy_eV_per_atom": -0.474, "structure_is_from": "Alexandria"}, {"formula": "NiZn", "space_group": "P4/mmm", "share_of_atoms": 0.222, "formation_energy_eV_per_atom": -0.254, "structure_is_from": "the Materials Project"}, {"formula": "Mg2RhZn", "space_group": "Cmcm", "share_of_atoms": 0.111, "formation_energy_eV_per_atom": -0.423, "structure_is_from": "OQMD"}], "energy_above_that_mixture_meV_per_atom": 92}, "notes_on_the_results": {"notes": ["No lower state came from starting with parallel or opposed spins. The first, coarse run had moments, which died in the relaxation."]}, "run_times": {"relaxation_and_ground_state": ["The learned potential PET-OMat, first guess at the structure, which DFT may not use (9 atoms): 12 s on 4 vCPUs (Intel Xeon).", "r²SCAN single point, 8 runs: from 9 s (9 atoms, 300 k-points, light settings) to 30 s (18 atoms, 150 k-points, spin-polarised, light settings) on 4 vCPUs (AMD EPYC), summing to 2.2 min.", "r²SCAN single point, 2 runs (18 atoms, 216 k-points, spin-polarised, light settings): 23 to 25 s each on 16 vCPUs (AMD EPYC).", "r²SCAN relaxation, 3 runs (9 atoms): from 11 s to 28 s (both of those: 300 k-points, spin-polarised, 6 steps) on 16 vCPUs, summing to 51 s.", "r²SCAN single point with band energies (9 atoms, 468 k-points, bands at 156 k-points): 58 s on 4 vCPUs (AMD EPYC).", "Together these used 40 vCPU-minutes."]}}